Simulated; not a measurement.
{"formula": "Gd3InO6", "space_group": "Cmc2_1", "property": "electronic permittivity and Born charges", "method": {"name": "HSE06 perturbation theory, with the ions held, on the structure from r²SCAN, in its magnetic order", "program": "dft", "known_error": "In our tests of HSE06 on 15 magnetic insulators, beside four in which it gave no value or didn't finish, the electronic permittivity was typically 6% from the measured one, and no crystal's mean error was much over 10%, except in two compounds of Eu, whose values were 20 and 51% too high."}, "notes": ["The indices and the reflectance, at normal incidence, hold well below the gap and above the vibrations, and the polarisability is by Clausius and Mossotti's relation. A single permittivity is a mean over directions, and the single index and the reflectance follow from the mean electronic permittivity. The principal indices are listed lowest first, and the birefringence is their spread.", "Tensors have x along a and y in the plane of a and b, and a Born tensor is that of the atom at its site's listed position, with a row for each direction of the field. An element's sites are numbered in the structure's order.", "The structure's stability wasn't tested in HSE06.", "The remaining notes are on the crystal's structure and ground state.", "The gap in r²SCAN is typically 20 to 30% too narrow, by our tests.", "r²SCAN can choose the wrong magnetic order, or give one to a crystal that really has none."], "caution": "The crystal's structure or ground state is in some doubt; see the notes after the results.", "values": {"electronic_permittivity": 4.01, "refractive_index": 2.0, "principal_refractive_indices": [1.972, 1.99, 2.042], "birefringence": 0.07, "reflectance_below_the_gap": 0.111, "electronic_polarisability_Å3_per_formula_unit": 17.2, "electronic_permittivity_tensor": [[3.89, 0, 0], [0, 3.96, 0], [0, 0, 4.17]], "born_charges_e": [{"site": "Gd1", "mean": 3.81, "tensor": [[3.68, 0, 0], [0, 3.87, -0.12], [0, -0.03, 3.89]]}, {"site": "Gd2", "mean": 3.84, "tensor": [[3.91, 0.32, 0.25], [0.22, 3.79, -0.07], [0.14, -0.11, 3.82]]}, {"site": "In", "mean": 2.97, "tensor": [[2.65, 0, 0], [0, 2.93, -0.17], [0, -0.07, 3.32]]}, {"site": "O1", "mean": -2.35, "tensor": [[-2.13, 0, 0], [0, -2.39, -0.1], [0, -0.09, -2.54]]}, {"site": "O2", "mean": -2.33, "tensor": [[-2.28, 0, 0], [0, -2.43, 0.1], [0, 0.16, -2.29]]}, {"site": "O3", "mean": -2.52, "tensor": [[-2.6, -0.06, -0.23], [-0.04, -2.24, -0.14], [-0.13, -0.14, -2.73]]}, {"site": "O4", "mean": -2.36, "tensor": [[-2.26, 0.31, 0.12], [0.36, -2.54, -0.3], [0.25, -0.31, -2.28]]}]}, "structure": {"cell": {"a": 9.037, "b": 11.318, "c": 5.633}, "sites": [["Gd", "4a", 0, 0.1014, 0], ["Gd", "8b", 0.1957, 0.3939, 0.0521], ["In", "4a", 0, 0.3166, 0.5689], ["O", "4a", 0, 0.2807, 0.2169], ["O", "4a", 0, 0.4734, 0.7641], ["O", "8b", 0.1604, 0.0176, 0.2757], ["O", "8b", 0.1635, 0.2347, 0.7705]], "relaxed_in": "r²SCAN", "starting_structure": "a calculated one from the Alexandria database"}, "ground_state": {"method": "r²SCAN", "program": "dft", "energy_above_hull_meV_per_atom": 45, "magnetic_order": "antiferromagnetic", "kind_of_order_is_decided_in_this_method": false}, "notes_on_the_results": {"notes": ["The remaining notes are on the crystal's structure and ground state.", "Another structure of this formula, one from the Materials Project in space group R-3, lies 37 meV per atom below the crystal.", "The magnetic order is undecided, since the lowest states are too close to rank with confidence.", "The gap depends on the order: in r²SCAN and on the same k-points, another state, with a net moment of 7.0 μB per formula unit, has a gap that is 0.07 eV wider."]}, "run_times": {"this_property": ["HSE06 single point (20 atoms, 16 k-points, spin-polarised): 53 s on 16 vCPUs (AMD EPYC).", "HSE06 DFPT permittivity and Born charges with their ground state (20 atoms, 16 k-points, further k-points of its own for the field's response, spin-polarised): 8.1 min on 32 vCPUs (AMD EPYC).", "Together these used 4.5 vCPU-hours."]}}